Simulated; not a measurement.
{"formula": "Cd4SeS3", "space_group": "R3m", "property": "surface energy and band edges", "of": {"face": "(1 1 -2 3)", "terminations": ["Se, with Cd at 0.15 Å beneath it as cut", "Cd, with S at 0.12 Å, Cd at 0.51 Å, S at 0.63 Å, Cd at 1.01 Å and S at 1.13 Å beneath it as cut"]}, "method": {"name": "r²SCAN+rVV10 on a slab", "program": "dft"}, "notes": ["The slab's two sides differ, so its energy and stress are their means, and any pair of numbers is in the order of the terminations.", "The slab is bare and stoichiometric. A learned potential (PET-OMat) chose its cut.", "The remaining notes are on the crystal's structure and ground state.", "The gap in r²SCAN+rVV10 is typically 20 to 30% too narrow, by our tests."], "caution": "Some of these results are doubtful; see the notes after them.", "values": {"mean_surface_energy_J_per_m2": null, "ionisation_energy_eV": null, "electron_affinity_eV": null}, "structure": {"cell": {"a": 4.179, "c": 40.993}, "sites": [["Cd", "3a", 0, 0, 0], ["Cd", "3a", 0, 0, 0.2447], ["Cd", "3a", 0, 0, 0.4964], ["Cd", "3a", 0, 0, 0.7481], ["Se", "3a", 0, 0, 0.3091], ["S", "3a", 0, 0, 0.0617], ["S", "3a", 0, 0, 0.5582], ["S", "3a", 0, 0, 0.8099]], "relaxed_in": "r²SCAN+rVV10", "starting_structure": "a calculated one from the Alexandria database", "slab": {"atoms": 64, "thickness_A": 16.5, "surface_cell": {"a": 7.24, "b": 13.88, "gamma": 95.0}}}, "ground_state": {"method": "r²SCAN+rVV10", "program": "dft", "energy_above_hull_meV_per_atom": 7, "magnetic_order": "none"}, "notes_on_the_results": {"notes": ["As cut, the slab has an electric field inside, from a polar cut or from charge that passes between its sides, and it wasn't relaxed. Another termination of this face needn't have one. Such a field tilts a slab's levels, and makes its energy depend on its thickness. So its figures are unreliable, and none is given as a value.", "The cut breaks 6.0 Cd–S (2.55 Å) and 3.0 Cd–Se (2.61 to 2.64 Å) bonds per nm², for the two new faces together.", "The remaining notes are on the crystal's structure and ground state.", "Another structure of this formula, one from Alexandria in space group Pmn2_1, lies 5 meV per atom below the crystal."], "on_the_method": {"known_error": "None applies, since it gives no value."}}, "run_times": {"this_property": ["The learned potential PET-OMat, first guess at the structure, which DFT may not use (8 atoms): 16 s on 4 vCPUs (AMD EPYC).", "The learned potential PET-OMat, screening and relaxations of candidate slabs, 4 runs (at most 128 atoms): from 29 s (1 face) to 6.3 min (13 faces) on 16 vCPUs, summing to 9.9 min.", "r²SCAN+rVV10 relaxation in a fixed cell, 4 runs (cell with vacuum, 4 steps): from 51 s (40 atoms, 4 k-points) to 2.1 min (64 atoms, 6 k-points) on 16 vCPUs (AMD EPYC), summing to 5.1 min.", "r²SCAN+rVV10 single point, 16 runs: from 20 s (40 atoms, 3 k-points, cell with vacuum) to 4.9 min (64 atoms, 32 k-points, cell with vacuum) on 16 vCPUs (AMD EPYC), summing to 25 min.", "r²SCAN+rVV10 single point, 5 runs: from 17 s (8 atoms, 72 k-points) to 48 s (40 atoms, 2 k-points, cell with vacuum) on 4 vCPUs (AMD EPYC), summing to 2.2 min.", "r²SCAN+rVV10 single point with band energies, 2 runs (64 atoms, cell with vacuum): 2.7 min (6 k-points, bands at 17 k-points) and 3.0 min (5 k-points, bands at 15 k-points) on 16 vCPUs (AMD EPYC).", "r²SCAN+rVV10 single point with band energies, 2 runs (8 atoms, bands at 1 k-point): 9 s (49 k-points) and 10 s (100 k-points) on 4 vCPUs (AMD EPYC).", "HSE06 single point (8 atoms, 100 k-points): 23 s on 16 vCPUs (AMD EPYC).", "HSE06 single point, 2 runs (40 atoms, cell with vacuum): 6.3 min (2 k-points) and 17 min (3 k-points) on 16 vCPUs (AMD EPYC).", "Together these used 19 vCPU-hours.", "These runs were for 6 cuts of its faces together."]}}